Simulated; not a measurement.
{"formula": "ZrTiCr2Fe2", "space_group": "Cm", "property": "relaxed structure and formation energy", "method": {"name": "r²SCAN", "program": "dft", "known_error": "On magnetic metals in our tests, it missed measured formation enthalpies by 0.08 eV per atom and volumes by 2% on average. Its competing phases and elements may have used any of our builds. Put on one zero, their energies agreed within 0.13 meV per atom in nine of ten, but about one magnetic run in fifty ended in another state."}, "notes": ["A learned potential took the relaxation's first steps, and DFT finished it. No distortion of lower symmetry was looked for, except any that an order of spins or orbitals brings, so the crystal may be unstable against one.", "The hull is built from a list of measured and predicted phases of these elements, in the same method. Most of those were relaxed by a learned potential and then loosely by DFT, which in a few left the potential's cell as it was.", "In our tests the cohesive energies of 22 transition metals missed by 0.4 eV per atom on average, and a compound carries its elements' errors in proportion.", "The states at the Fermi level are averaged over about 0.1 eV.", "A label such as Zr1 counts that element's sites, in the structure's order.", "Our list of phases has no other structure of this formula, so none was compared.", "The relaxed crystal is itself among the listed phases, one from the Materials Project.", "r²SCAN puts the magnetic metals Cr, Fe and Co too low in energy beside many of their compounds, so one that has been made can seem unstable, most of all where that element is among its competing phases. In our tests, the formation energies of CoSb, Co₂P, Zr₂Co, HfCo₂, FeGe, FeSi and Cr₃Si lay about 0.1 to 0.2 eV per atom above measured ones, but those of Pt's alloys with Cr or Fe (CrPt₃, FePt, FePt₃ and Fe₃Pt) lay about as far below.", "r²SCAN can give a metal moments that are too large, or that the real one lacks, and can choose the wrong order."], "structure": {"cell": {"a": 8.68, "b": 4.983, "c": 7.918, "beta": 89.41}, "sites": [["Zr", "2a", 0, 0, 0], ["Zr", "2a", 0.3344, 0, 0.8672], ["Ti", "2a", -0.0015, 0, 0.3773], ["Ti", "2a", 0.3318, 0, 0.4882], ["Cr", "2a", 0.6668, 0, 0.9225], ["Cr", "2a", 0.6647, 0, 0.4384], ["Cr", "4b", 0.0807, 0.2406, 0.6671], ["Fe", "2a", 0.497, 0, 0.1917], ["Fe", "2a", 0.8346, 0, 0.6701], ["Fe", "4b", 0.2495, 0.247, 0.1916]], "relaxed_in": "r²SCAN", "before_relaxation": {"source": "a calculated one from the Alexandria database", "space_group": "Cm", "cell": {"a": 8.562, "b": 4.896, "c": 7.906, "beta": 90.01}, "sites": [["Zr", "2a", 0, 0, 0], ["Zr", "2a", 0.3323, 0, 0.8628], ["Ti", "2a", 0.0002, 0, 0.3719], ["Ti", "2a", 0.3324, 0, 0.4833], ["Cr", "2a", 0.6662, 0, 0.9253], ["Cr", "2a", 0.6669, 0, 0.4294], ["Cr", "4b", 0.0795, 0.2438, 0.6691], ["Fe", "2a", 0.4958, 0, 0.1863], ["Fe", "2a", 0.8368, 0, 0.6709], ["Fe", "4b", 0.2504, 0.2464, 0.1866]]}}, "values": {"formation_energy_eV_per_atom": 0.021, "energy_above_hull_meV_per_atom": 147, "cohesive_energy_eV_per_atom": 4.43, "band_gap_eV": 0.0, "states_at_fermi_level_per_eV_per_atom": 0.59, "unenhanced_sommerfeld_coefficient_mJ_per_K2_per_mol_of_atoms": 1.39, "density_g_per_cm3": 6.88, "volume_Å3_per_atom": 14.27, "magnetic_order": "antiferromagnetic", "kind_of_order_is_decided_in_this_method": true, "net_moment_μB_per_formula_unit": 0.0, "dimensions_of_bonding": 3, "is_polar": true, "nearest_neighbours_Å": {"Cr–Cr": 2.33, "Cr–Fe": 2.37, "Ti–Cr": 2.69, "Ti–Fe": 2.71, "Zr–Cr": 2.92, "Zr–Fe": 2.92}, "neighbours": {"Zr1": "7 Fe (4 at 2.92, 2 at 2.93 and 1 at 2.99 Å), 5 Cr (2 at 2.94, 1 at 2.96 and 2 at 2.97 Å), 1 Ti at 2.99 Å and 3 Zr (2 at 3.07 and 1 at 3.08 Å)", "Zr2": "7 Cr (3 at 2.92, 2 at 2.95 and 2 at 2.98 Å), 5 Fe at 2.94 Å, 1 Ti at 3.00 Å and 3 Zr (2 at 3.07 and 1 at 3.08 Å)", "Ti1": "5 Cr (2 at 2.69, 2 at 2.92 and 1 at 2.93 Å), 7 Fe (1 at 2.71, 4 at 2.89 and 2 at 2.91 Å), 1 Zr at 2.99 Å and 3 Ti (2 at 3.01 and 1 at 3.03 Å)", "Ti2": "5 Fe (1 at 2.74, 2 at 2.75 and 2 at 2.88 Å), 7 Cr (2 at 2.85, 2 at 2.90 and 3 at 2.91 Å), 1 Zr at 3.00 Å and 3 Ti (2 at 3.01 and 1 at 3.03 Å)", "Cr1": "4 Fe (1 at 2.46 and 3 at 2.58 Å), 2 Cr at 2.52 Å and 6 Zr (3 at 2.92, 2 at 2.94 and 1 at 2.96 Å) [icosahedron]", "Cr2": "2 Cr at 2.33 Å, 4 Fe (1 at 2.37, 2 at 2.43 and 1 at 2.45 Å) and 6 Ti (3 at 2.91, 2 at 2.92 and 1 at 2.93 Å) [icosahedron]", "Cr3": "4 Cr at 2.33 to 2.59 Å, 2 Fe at 2.45 and 2.55 Å, 3 Ti (1 at 2.69, 1 at 2.85 and 1 at 2.90 Å) and 3 Zr (1 at 2.95, 1 at 2.97 and 1 at 2.98 Å) [icosahedron]", "Fe1 and Fe3": "2 Cr at 2.43 to 2.58 Å, 4 Fe at 2.46 to 2.53 Å, 3 Ti at 2.74 to 2.91 Å and 3 Zr at 2.92 to 2.94 Å [icosahedron]", "Fe2": "6 Cr at 2.37 to 2.55 Å, 3 Ti (1 at 2.71 and 2 at 2.88 Å) and 3 Zr (2 at 2.94 and 1 at 2.99 Å) [icosahedron]"}, "lowest_mixture_of_other_formulas": [{"formula": "TiFe", "space_group": "Pm-3m", "share_of_atoms": 0.333, "formation_energy_eV_per_atom": -0.228, "structure_is_from": "the Materials Project"}, {"formula": "Cr", "share_of_atoms": 0.333}, {"formula": "ZrFe2", "space_group": "Fd-3m", "share_of_atoms": 0.25, "formation_energy_eV_per_atom": -0.199, "structure_is_from": "the Materials Project"}, {"formula": "Zr", "share_of_atoms": 0.083}], "energy_above_that_mixture_meV_per_atom": 147}, "notes_on_the_results": {"notes": ["The formation energy is relative to ω-Zr (lower in r²SCAN than its usual form), ω-Ti (lower in r²SCAN than its usual form), antiferromagnetic bcc Cr and ferromagnetic bcc Fe."]}, "run_times": {"relaxation_and_ground_state": ["The learned potential PET-OMat, first guess at the structure, which DFT may not use (12 atoms): 9 s on 4 vCPUs (AMD EPYC).", "r²SCAN single point, 2 runs (12 atoms, 64 k-points, spin-polarised): 1.9 to 2.5 min each on 4 vCPUs.", "r²SCAN single point, 7 runs (12 atoms, spin-polarised, light settings): from 58 s to 3.5 min (both of those: 180 k-points) on 16 vCPUs (AMD EPYC), summing to 14 min.", "r²SCAN relaxation, 6 runs (spin-polarised): from 56 s (12 atoms, 256 k-points, 7 steps) to 3.1 min (12 atoms, 256 k-points, 14 steps) on 16 vCPUs (AMD EPYC), summing to 11 min.", "r²SCAN single point (12 atoms, 180 k-points, light settings): 21 s on 4 vCPUs (AMD EPYC).", "r²SCAN single point, 66 runs (spin-polarised): from 11 s (12 atoms, 180 k-points, light settings) to 1.7 min (24 atoms, 300 k-points) on 16 vCPUs, summing to 40 min.", "r²SCAN single point with band energies (24 atoms, 300 k-points, bands at 204 k-points, spin-polarised): 3.0 min on 16 vCPUs (AMD EPYC).", "Together these used 19 vCPU-hours."]}}